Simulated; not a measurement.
{"material": "amorphous SiO₂/largely crystalline HfO₂ with an oxide layer of 50% W and 50% Yb, at 10.9×10¹⁴ cations/cm²", "family": "thinner and thicker dipole layers between amorphous silica and largely crystalline hafnia", "design": {"dopant": "Yb", "codopant": "W", "share": 50, "cations": 12}, "added_cations_1e14_per_cm2": {"W": 5.44, "Yb": 5.44}, "method": "Learned potentials made this structure. NEP89 quenched the two films, and PET-MAD relaxed them, and then, with every mass set to 25 u, melted the middle of the stack at 5000 K, held it at 3200 K for 4.5 ps, cooled it to 1400 K in 9 ps and then to 100 K, and relaxed it. r²SCAN in VASP at 420 eV (PAW, Γ point, dipole correction) then relaxed it for up to 12 steps, towards 0.12 eV/Å. Atoms tagged 0 stayed where the potentials put them, and those tagged 2 moved as one body. A threshold shift is the vacuum step of a blank, which is the same stack with a layer of HfO₂, less this stack's. The learned potential is poor for open 4f shells, so it melted Lu in place of Yb, and only the DFT relaxation tells the two apart. There Yb is trivalent, with its 4f electrons held in the core, so their levels are left out of the gap. Our DFT code has no PAW file of Eu, Gd or Yb with 4f in the core, so VASP calculated these cells. The undoped ones are our DFT code's. The blank's layer has as many cations as this one. What HSE06 adds to the blank is taken from a blank with eight. No cell was tested for whether bonds still join the silica to the hafnia.", "check_against_measurements": "At this dose the method failed its check. With La, Al and Y, mean shifts from the blank were 0.37 V off, where predicting no shift gives 0.29, though the three came out in the measured order. From the stack with no layer, which wasn't the check's zero, they were 0.20 V off. The measured values were interpolated or scaled from other doses, and the other elements and quantities are unchecked at this one. No measured shift was compared for W. No measured shift was compared for Yb.", "limits": "There is no silicon channel, gate metal or fixed charge, and the layer was put at the interface by hand. The potentials have no explicit long-range electrostatics. PET-MAD's energies favour large dipoles more than r²SCAN's do, so it probably exaggerates differences between layers. The slab's free faces can set its gap. The melt's height is fixed by an assumed volume for each oxide, which the added thickness mostly repeats.", "note": "This is one small glass. Its step scatters from glass to glass by 0.6 to 1.2 V, depending on the layer, so only the mean of many is a prediction. A state's shares are of its weight inside VASP's PAW spheres, and another division would give other shares.", "zero_of_the_shifts": "The blank only adds HfO₂ to HfO₂, which should shift nothing, yet its vacuum step lies 0.41 ± 0.05 V from that of the stack with no layer, for an unknown cause. So the zero of these shifts is unsure by about that much, and those from the blank were mostly more negative than the measured ones. This layer's mean shift is negative from the blank and positive from the stack with no layer, so the calculation doesn't show which way it moves a threshold.", "threshold_shift_of_all_cells_V": {"mean": -0.281, "standard_error": 0.092, "cells": 128, "mean_from_the_stack_with_no_layer": 0.129}, "r2SCAN": {"vacuum_step_hafnia_less_silica_eV": -1.069, "slab_gap_eV": 2.971, "highest_filled_state_shares": {"Si": 0.0, "O": 0.92, "Hf": 0.08, "Yb": 0.0, "W": 0.0}, "lowest_empty_state_shares": {"Si": 0.01, "O": 0.24, "Hf": 0.02, "Yb": 0.02, "W": 0.71}, "threshold_shift_V": -0.194, "largest_force_left_eV_per_angstrom": 0.497, "dopants": {"W": {"effective_coordination_number": 4.22, "oxygen_bond_angstrom": 1.813, "share_of_its_oxygens_on_Si": 0.16, "share_of_its_oxygens_on_Hf": 0.4}, "Yb": {"effective_coordination_number": 5.45, "oxygen_bond_angstrom": 2.202, "share_of_its_oxygens_on_Si": 0.13, "share_of_its_oxygens_on_Hf": 0.68}}, "Si_O_Si_bridges": 44, "oxygens_on_one_Si": 8, "O_O_bonds": 0}, "structure_from_the_learned_potentials": {"cell_angstrom": [10.5, 10.5, 32.0], "elements": "Si Si O O Si O Si O Si Si O O O O O O Si O O Si O O Si O O O O O Si O O O O Si O O Si Si O O Si O Si Si O O Si Si O O O O O O Si O O O O O O O Si O O Si O Si Si O O Si O O O Hf Hf O Hf Hf O Hf Hf O O O O O O Hf O O O O O O O O O Hf Hf O O O Hf Hf O O O Hf O O O O Hf O Hf O O Hf Hf O Hf Hf Hf Hf O O O O O Hf O Hf O O O O O Hf O O O Hf O Yb O W O O W O Yb O O O O O O Yb O W O O O O O O W W O O O Yb O O O W O O Yb Yb O", "tags": "101011110001111000100001101100000001100111100011101010011100011000010001112212221112122122111221222121121112122221211122121121211122221121211122111111111111111111111111111111111111111", "positions_angstrom": [[9.505, 3.178, 11.983], [3.743, 7.962, 6.379], [10.034, 9.168, 11.032], [6.683, 7.696, 8.274], [9.656, 6.199, 11.972], [1.17, 7.757, 9.685], [6.104, 8.377, 11.396], [2.705, 5.611, 9.436], [7.82, 4.75, 7.432], [2.595, 2.684, 7.708], [5.491, 1.182, 6.545], [3.4, 0.104, 13.435], [5.076, 3.152, 12.808], [2.292, 9.058, 11.762], [6.376, 9.646, 10.384], [7.615, 5.301, 8.95], [2.109, 6.927, 8.688], [10.08, 1.79, 8.545], [4.657, 8.628, 12.115], [6.416, 6.373, 9.158], [4.412, 10.348, 8.507], [3.906, 3.559, 8.028], [4.159, 0.345, 6.971], [4.876, 9.469, 16.279], [6.301, 5.362, 12.591], [9.396, 4.462, 7.269], [4.784, 1.699, 15.283], [4.311, 0.509, 10.958], [6.806, 7.455, 6.662], [1.114, 6.364, 7.556], [6.284, 1.548, 9.042], [2.072, 2.208, 9.145], [2.573, 7.153, 5.527], [4.028, 4.717, 9.149], [5.128, 5.672, 8.496], [0.009, 2.33, 11.06], [10.064, 8.029, 9.83], [6.64, 1.864, 7.476], [7.368, 5.939, 6.407], [0.596, 6.733, 12.341], [1.988, 0.616, 14.044], [9.642, 4.654, 11.461], [0.875, 9.894, 11.554], [9.496, 8.738, 6.734], [3.752, 9.564, 6.079], [1.523, 3.654, 7.035], [3.709, 9.921, 12.01], [0.676, 1.686, 9.735], [4.683, 4.239, 10.559], [0.493, 5.216, 5.339], [8.654, 6.204, 13.26], [6.892, 3.44, 7.199], [9.993, 3.162, 13.588], [9.544, 8.254, 8.295], [1.056, 6.641, 5.964], [9.159, 6.912, 10.562], [6.008, 6.989, 10.573], [1.219, 0.274, 10.255], [3.296, 7.754, 7.943], [2.926, 1.389, 6.818], [8.011, 1.134, 7.079], [0.787, 0.194, 12.98], [4.878, 4.666, 12.139], [10.473, 7.84, 5.782], [5.292, 7.533, 6.046], [9.605, 1.288, 7.051], [10.063, 10.273, 6.669], [5.4, 0.299, 9.718], [0.107, 3.94, 6.331], [7.954, 8.522, 6.192], [10.096, 2.412, 5.942], [7.074, 6.566, 13.415], [3.599, 9.535, 22.105], [6.964, 5.873, 20.236], [1.98, 3.994, 24.844], [8.699, 0.493, 26.226], [1.678, 3.96, 18.336], [4.698, 7.499, 24.65], [3.452, 0.495, 26.235], [6.113, 2.245, 25.125], [3.353, 2.185, 21.907], [9.074, 9.724, 20.341], [0.252, 7.646, 22.22], [9.95, 3.997, 24.64], [0.824, 2.092, 22.936], [9.949, 0.496, 24.644], [4.748, 2.248, 26.602], [4.462, 5.568, 22.322], [4.698, 0.499, 24.648], [0.866, 5.745, 25.126], [9.714, 1.337, 16.688], [7.16, 0.839, 16.754], [3.219, 4.554, 19.32], [9.947, 7.496, 24.641], [1.979, 7.497, 24.846], [5.887, 8.332, 22.367], [9.997, 2.248, 26.6], [7.557, 9.246, 26.65], [7.556, 5.741, 26.655], [5.028, 5.489, 19.658], [6.113, 9.245, 25.128], [4.408, 7.366, 20.343], [7.392, 5.745, 23.086], [2.306, 2.246, 26.661], [7.475, 7.264, 21.683], [2.301, 0.44, 22.642], [5.506, 3.643, 20.623], [2.307, 9.246, 26.66], [2.152, 7.246, 21.614], [3.451, 7.495, 26.237], [7.228, 0.495, 24.834], [4.698, 4.003, 24.65], [1.978, 0.495, 24.847], [3.561, 7.535, 17.762], [0.866, 2.245, 25.129], [5.327, 0.897, 20.708], [5.271, 7.199, 16.467], [6.178, 2.467, 22.999], [9.998, 9.242, 26.6], [8.702, 7.492, 26.227], [9.116, 4.823, 22.888], [7.555, 2.243, 26.649], [3.954, 7.488, 22.49], [4.635, 3.582, 22.455], [0.865, 9.244, 25.129], [0.006, 2.105, 21.097], [7.229, 3.995, 24.835], [6.877, 8.153, 17.355], [4.722, 1.405, 18.051], [1.341, 8.669, 17.626], [7.225, 7.493, 24.842], [3.451, 3.995, 26.236], [9.997, 5.743, 26.597], [8.701, 3.993, 26.225], [8.835, 3.492, 21.446], [1.023, 9.373, 23.051], [4.748, 5.746, 26.612], [7.317, 2.952, 14.795], [2.305, 5.746, 26.656], [3.547, 1.376, 19.851], [1.559, 5.078, 14.289], [0.443, 5.731, 23.1], [4.75, 9.248, 26.606], [6.111, 5.743, 25.133], [8.004, 2.575, 12.045], [5.412, 9.359, 20.415], [3.552, 6.902, 15.352], [6.655, 2.323, 13.346], [8.159, 3.11, 18.475], [3.655, 5.539, 12.599], [8.652, 7.996, 17.359], [8.911, 8.629, 22.125], [2.376, 8.204, 19.622], [0.295, 8.602, 20.332], [1.432, 5.802, 17.247], [9.309, 9.542, 18.098], [9.209, 6.474, 18.148], [6.503, 0.615, 13.47], [8.979, 0.881, 21.528], [0.944, 0.348, 17.494], [9.16, 7.961, 15.74], [5.337, 0.674, 16.549], [2.158, 2.016, 18.379], [2.124, 2.301, 13.904], [7.056, 8.025, 12.63], [7.416, 8.59, 20.065], [10.029, 1.108, 19.201], [0.876, 3.384, 16.363], [8.501, 1.429, 18.008], [0.973, 3.503, 14.605], [0.299, 3.808, 19.724], [1.307, 7.84, 15.035], [9.345, 6.19, 21.306], [7.053, 2.04, 21.091], [6.434, 6.713, 14.885], [5.508, 5.726, 17.773], [1.726, 0.331, 15.564], [2.089, 7.326, 16.552], [1.611, 0.799, 20.772], [7.549, 0.578, 19.374], [2.393, 7.002, 13.273], [8.806, 4.974, 19.587], [3.487, 9.964, 19.384]]}, "structure_after_r2SCAN": {"cell_angstrom": [10.5, 10.5, 32.0], "elements": "Si Si O O Si O Si O Si Si O O O O O O Si O O Si O O Si O O O O O Si O O O O Si O O Si Si O O Si O Si Si O O Si Si O O O O O O Si O O O O O O O Si O O Si O Si Si O O Si O O O Hf Hf O Hf Hf O Hf Hf O O O O O O Hf O O O O O O O O O Hf Hf O O O Hf Hf O O O Hf O O O O Hf O Hf O O Hf Hf O Hf Hf Hf Hf O O O O O Hf O Hf O O O O O Hf O O O Hf O Yb O W O O W O Yb O O O O O O Yb O W O O O O O O W W O O O Yb O O O W O O Yb Yb O", "tags": "101011110001111000100001101100000001100111100011101010011100011000010001112212221112122122111221222121121112122221211122121121211122221121211122111111111111111111111111111111111111111", "positions_angstrom": [[9.415, 3.127, 11.942], [3.743, 7.962, 6.379], [10.052, 9.152, 11.049], [6.683, 7.696, 8.274], [9.691, 6.121, 11.881], [1.187, 7.791, 9.665], [6.137, 8.38, 11.38], [2.706, 5.613, 9.437], [7.82, 4.75, 7.432], [2.595, 2.684, 7.708], [5.491, 1.182, 6.545], [3.459, 0.134, 13.382], [5.166, 3.122, 12.754], [2.318, 9.055, 11.749], [6.395, 9.648, 10.366], [7.615, 5.301, 8.95], [2.109, 6.927, 8.688], [10.08, 1.79, 8.545], [4.688, 8.625, 12.101], [6.416, 6.373, 9.158], [4.412, 10.348, 8.507], [3.906, 3.559, 8.028], [4.159, 0.345, 6.971], [4.947, 9.541, 16.025], [6.399, 5.344, 12.519], [9.396, 4.462, 7.269], [5.051, 1.87, 15.013], [4.336, 0.509, 10.941], [6.806, 7.455, 6.662], [1.114, 6.364, 7.556], [6.284, 1.548, 9.042], [2.072, 2.208, 9.145], [2.573, 7.153, 5.527], [4.028, 4.717, 9.149], [5.128, 5.672, 8.496], [-0.047, 2.281, 11.05], [10.077, 8.036, 9.823], [6.64, 1.864, 7.476], [7.368, 5.939, 6.407], [0.678, 6.57, 12.185], [2.056, 0.641, 13.995], [9.523, 4.589, 11.367], [0.892, 9.89, 11.554], [9.496, 8.738, 6.734], [3.752, 9.564, 6.079], [1.523, 3.654, 7.035], [3.74, 9.916, 11.981], [0.674, 1.679, 9.736], [4.713, 4.223, 10.531], [0.493, 5.216, 5.339], [8.745, 6.204, 13.206], [6.892, 3.44, 7.199], [9.999, 3.178, 13.515], [9.544, 8.254, 8.295], [1.056, 6.641, 5.964], [9.179, 6.898, 10.517], [5.997, 6.996, 10.561], [1.225, 0.265, 10.25], [3.296, 7.754, 7.943], [2.926, 1.389, 6.818], [8.011, 1.134, 7.079], [0.83, 0.194, 12.979], [4.976, 4.626, 12.106], [10.473, 7.84, 5.782], [5.292, 7.533, 6.046], [9.605, 1.288, 7.051], [10.063, 10.273, 6.669], [5.416, 0.299, 9.708], [0.107, 3.94, 6.331], [7.954, 8.522, 6.192], [10.096, 2.412, 5.942], [7.164, 6.545, 13.339], [3.752, 9.535, 21.82], [7.114, 5.886, 20.006], [2.151, 3.996, 24.567], [8.87, 0.495, 25.949], [1.842, 4.002, 18.184], [4.869, 7.501, 24.373], [3.624, 0.498, 25.958], [6.284, 2.247, 24.848], [3.526, 2.174, 21.673], [9.265, 9.741, 20.174], [0.423, 7.635, 21.99], [10.121, 4.0, 24.362], [1.011, 2.11, 22.689], [10.12, 0.498, 24.366], [4.92, 2.251, 26.325], [4.629, 5.581, 22.038], [4.869, 0.501, 24.37], [1.037, 5.748, 24.848], [9.89, 1.283, 16.492], [7.31, 0.727, 16.592], [3.367, 4.585, 19.19], [10.118, 7.499, 24.363], [2.15, 7.499, 24.568], [6.06, 8.352, 22.09], [10.168, 2.25, 26.323], [7.728, 9.248, 26.372], [7.727, 5.743, 26.377], [5.172, 5.499, 19.489], [6.284, 9.248, 24.85], [4.572, 7.398, 20.103], [7.558, 5.754, 22.836], [2.477, 2.248, 26.384], [7.647, 7.27, 21.443], [2.465, 0.433, 22.391], [5.678, 3.641, 20.397], [2.478, 9.248, 26.383], [2.323, 7.255, 21.399], [3.622, 7.498, 25.96], [7.399, 0.497, 24.557], [4.87, 4.005, 24.373], [2.149, 0.498, 24.57], [3.662, 7.568, 17.58], [1.037, 2.247, 24.852], [5.481, 0.904, 20.435], [5.348, 7.197, 16.325], [6.315, 2.467, 22.747], [10.169, 9.244, 26.323], [8.873, 7.494, 25.949], [9.272, 4.824, 22.636], [7.726, 2.245, 26.372], [4.133, 7.513, 22.227], [4.785, 3.59, 22.201], [1.036, 9.247, 24.851], [0.17, 2.127, 20.875], [7.4, 3.998, 24.558], [6.845, 8.236, 17.28], [4.86, 1.412, 17.781], [1.452, 8.695, 17.474], [7.396, 7.495, 24.565], [3.622, 3.997, 25.959], [10.168, 5.745, 26.32], [8.872, 3.995, 25.948], [8.981, 3.5, 21.205], [1.198, 9.367, 22.794], [4.919, 5.748, 26.334], [7.542, 2.908, 14.78], [2.476, 5.748, 26.379], [3.704, 1.379, 19.625], [1.644, 5.099, 14.212], [0.605, 5.722, 22.835], [4.921, 9.25, 26.329], [6.282, 5.745, 24.856], [7.933, 2.504, 12.066], [5.598, 9.376, 20.123], [3.633, 6.989, 15.175], [6.651, 2.2, 13.469], [8.304, 3.121, 18.233], [3.767, 5.517, 12.585], [8.65, 8.079, 17.235], [9.078, 8.624, 21.918], [2.543, 8.247, 19.443], [0.457, 8.619, 20.13], [1.549, 5.813, 17.124], [9.442, 9.585, 17.95], [9.281, 6.54, 17.952], [6.678, 0.456, 13.545], [9.171, 0.903, 21.338], [1.134, 0.38, 17.429], [9.093, 8.085, 15.587], [5.498, 0.715, 16.274], [2.338, 2.078, 18.204], [2.161, 2.32, 13.828], [7.117, 8.017, 12.582], [7.625, 8.585, 19.833], [10.19, 1.164, 19.01], [0.946, 3.386, 16.271], [8.658, 1.419, 17.8], [0.997, 3.534, 14.507], [0.447, 3.845, 19.533], [1.317, 7.833, 14.876], [9.496, 6.2, 21.069], [7.209, 2.045, 20.856], [6.529, 6.684, 14.81], [5.577, 5.712, 17.588], [1.914, 0.342, 15.524], [2.163, 7.356, 16.383], [1.766, 0.798, 20.536], [7.732, 0.591, 19.206], [2.454, 6.975, 13.138], [8.951, 4.98, 19.346], [3.638, 9.994, 19.114]]}, "run_times": ["melt and quench of 2 cells with the learned potential PET-MAD, 64 runs (183 atoms): 2,363 to 5,221 s each on 4 vCPUs (AMD EPYC, Intel Xeon).", "r²SCAN relaxation in VASP, 128 runs (183 atoms): 1,918 to 6,652 s each on 16 vCPUs (AMD EPYC, Intel Xeon).", "HSE06 single point in VASP, 4 runs (183 atoms): 1,917 to 3,871 s each on 16 vCPUs (AMD EPYC)."]}